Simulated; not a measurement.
{"material": "amorphous SiO₂/largely crystalline HfO₂ with an oxide layer of U", "family": "dipole layers between amorphous silica and largely crystalline hafnia", "design": {"dopant": "U", "codopant": null, "share": 50}, "added_cations_1e14_per_cm2": {"U": 7.26}, "method": "Learned potentials made this structure. NEP89 quenched the two films, and PET-MAD relaxed them, and then, with every mass set to 25 u, melted the middle of the stack at 5000 K, held it at 3200 K for 4.5 ps, cooled it to 1400 K in 9 ps and then to 100 K, and relaxed it. r²SCAN at 500 eV (PAW, Γ point, dipole correction) then relaxed it for up to 12 steps, towards 0.12 eV/Å. Atoms tagged 0 stayed where the potentials put them, and those tagged 2 moved as one body. The undoped stacks' and crystalline oxides' values were calculated beforehand in the DFT code, with the same PAW files. A threshold shift is the vacuum step of a blank, which is the same stack with a layer of HfO₂, less this stack's.", "check_against_measurements": "This method missed its check: for six elements, differences between mean shifts were 0.32 V off, where 0.25 was allowed and predicting no change gives 0.44. That supports a large change's direction, and not its size. The other quantities are unchecked. No measured shift was compared for U.", "limits": "There is no silicon channel, gate metal or fixed charge, and the layer was put at the interface by hand. The potentials have no explicit long-range electrostatics. PET-MAD's energies favour large dipoles more than r²SCAN's do, so it probably exaggerates differences between layers. The slab's free faces can set its gap. The melt's height is fixed by an assumed volume for each oxide, which the added thickness mostly repeats.", "note": "This is one small glass. Its step scatters from glass to glass by 0.6 to 1.2 V, depending on the layer, so only the mean of many is a prediction. A state's shares are as the DFT code divides it among the atoms, and another division would give other shares.", "zero_of_the_shifts": "The blank only adds HfO₂ to HfO₂, which should shift nothing, yet its vacuum step lies 0.26 ± 0.05 V from that of the stack with no layer, for an unknown cause. So the zero of these shifts is unsure by about that much, and those from the blank were mostly more negative than the measured ones.", "threshold_shift_of_all_cells_V": {"mean": -0.264, "standard_error": 0.067, "cells": 119, "mean_from_the_stack_with_no_layer": -0.005}, "r2SCAN": {"vacuum_step_hafnia_less_silica_eV": -0.917, "slab_gap_eV": 1.767, "highest_filled_state_shares": {"O": 0.95, "Si": 0.0, "Hf": 0.04, "U": 0.0}, "lowest_empty_state_shares": {"O": 0.09, "Si": 0.0, "Hf": 0.01, "U": 0.9}, "threshold_shift_V": -0.465, "largest_force_left_eV_per_angstrom": 1.252, "dopants": {"U": {"effective_coordination_number": 4.47, "oxygen_bond_angstrom": 2.008, "share_of_its_oxygens_on_Si": 0.12, "share_of_its_oxygens_on_Hf": 0.56}}, "Si_O_Si_bridges": 45, "oxygens_on_one_Si": 6, "O_O_bonds": 0}, "structure_from_the_learned_potentials": {"cell_angstrom": [10.5, 10.5, 31.0], "elements": "O O O O O O O O Si O Si O O O Si O Si O O Si O Si O O Si Si Si O O O Si O O O Si O Si O O O Si O O O O O O O O Si Si Si Si O Si O O O O Si O O Si O Si O Si O O O Si Si Hf O O Hf Hf O O O O Hf O O O O O Hf O Hf O O O O Hf O O Hf O Hf O Hf O O O O O O Hf O O O O Hf Hf Hf O Hf O O Hf O O O Hf O Hf O O O Hf Hf O O Hf O Hf O O O Hf O Hf O O U U O O U O O O U O O U U O O O U O O O O O O O O U O O O O O", "tags": "00101010110110110010100000011110010101010110100010100010111100111010101121212222121221211112112121121212221122221211212211212212212211211112121111111111111111111111111111111111", "positions_angstrom": [[5.346, 7.885, 5.744], [6.791, 5.822, 6.145], [8.281, 10.145, 10.551], [0.037, 2.566, 6.96], [7.61, 8.663, 12.622], [3.437, 4.273, 8.379], [6.865, 8.884, 19.728], [1.665, 0.792, 5.992], [4.346, 7.334, 11.605], [6.618, 1.836, 10.379], [1.586, 2.216, 6.754], [7.089, 4.918, 9.91], [1.714, 0.976, 11.524], [2.336, 8.826, 7.491], [7.396, 0.686, 9.746], [4.281, 2.352, 9.867], [7.77, 0.373, 6.593], [4.191, 5.452, 6.121], [5.955, 3.603, 11.902], [1.474, 7.513, 7.967], [5.189, 0.687, 11.956], [8.383, 5.905, 6.414], [7.542, 0.557, 8.189], [5.347, 9.317, 7.941], [9.937, 8.491, 6.204], [5.214, 8.133, 9.055], [2.143, 9.734, 6.13], [1.891, 3.303, 10.399], [4.782, 8.548, 12.575], [4.055, 8.032, 10.135], [1.693, 10.243, 12.556], [5.153, 6.782, 8.14], [8.458, 3.424, 8.28], [0.566, 0.033, 13.697], [2.932, 2.97, 9.194], [3.093, 10.248, 13.39], [5.375, 6.476, 6.543], [10.094, 8.205, 14.804], [8.534, 5.994, 8.04], [2.867, 6.742, 11.912], [9.028, 3.075, 6.782], [5.58, 10.249, 14.408], [9.689, 4.987, 10.222], [8.937, 9.77, 6.294], [0.653, 10.254, 16.291], [9.098, 7.178, 5.668], [3.725, 9.862, 5.688], [1.899, 6.135, 7.187], [1.388, 8.889, 11.733], [8.52, 4.809, 9.15], [7.785, 8.628, 11.025], [2.922, 4.879, 6.948], [5.168, 9.394, 6.312], [10.449, 7.977, 7.659], [10.352, 9.791, 14.964], [0.84, 8.941, 5.425], [8.854, 7.488, 10.652], [2.019, 7.88, 15.786], [0.294, 6.484, 11.96], [2.132, 2.54, 11.842], [6.382, 10.398, 5.879], [2.355, 1.893, 8.141], [1.495, 7.341, 11.243], [6.528, 8.404, 10.003], [5.063, 2.273, 11.342], [8.192, 1.866, 6.085], [4.683, 10.119, 13.055], [2.261, 3.598, 6.157], [1.492, 7.262, 9.597], [8.988, 4.465, 5.93], [9.336, 6.102, 11.375], [6.611, 5.004, 11.465], [3.837, 2.382, 25.149], [8.625, 7.136, 18.936], [2.548, 4.135, 25.519], [5.246, 0.209, 16.462], [1.171, 4.134, 24.05], [0.049, 9.384, 23.753], [7.829, 5.877, 23.559], [7.823, 9.379, 23.558], [3.726, 0.941, 21.62], [3.833, 9.382, 25.15], [9.682, 1.854, 18.496], [5.302, 5.883, 23.752], [4.987, 7.632, 25.571], [8.463, 4.154, 19.145], [2.575, 9.382, 23.567], [2.875, 2.75, 21.307], [6.94, 1.899, 19.664], [0.148, 3.876, 19.371], [1.436, 2.296, 19.907], [7.793, 7.631, 25.511], [1.429, 4.11, 21.977], [2.528, 5.59, 16.851], [1.17, 7.635, 24.051], [1.631, 7.778, 21.666], [2.542, 0.632, 25.521], [7.883, 9.301, 21.456], [9.492, 9.56, 19.688], [3.839, 5.882, 25.147], [5.74, 6.918, 17.374], [6.422, 4.133, 24.044], [4.078, 2.374, 19.544], [10.234, 7.635, 25.575], [4.989, 4.132, 25.572], [2.545, 7.635, 25.523], [0.634, 7.864, 17.936], [6.505, 7.607, 21.973], [9.082, 9.382, 25.142], [2.579, 5.886, 23.566], [0.051, 2.384, 23.753], [5.298, 9.384, 23.754], [1.179, 0.516, 21.909], [9.084, 2.383, 25.143], [10.494, 0.88, 20.217], [2.212, 9.466, 17.323], [4.985, 0.633, 25.574], [7.873, 2.373, 21.46], [7.792, 0.635, 25.507], [10.232, 0.633, 25.571], [5.718, 5.757, 21.424], [9.325, 7.888, 21.609], [7.795, 4.135, 25.52], [4.09, 6.791, 20.765], [6.415, 0.634, 24.042], [7.826, 2.391, 23.559], [2.603, 9.655, 21.411], [0.054, 5.885, 23.758], [10.236, 4.131, 25.573], [4.204, 8.748, 16.272], [1.168, 0.634, 24.049], [9.083, 5.881, 25.145], [4.86, 4.249, 17.678], [8.769, 10.291, 14.92], [6.418, 7.634, 24.041], [2.349, 4.614, 19.53], [2.41, 5.785, 21.307], [9.706, 2.856, 20.909], [5.486, 6.192, 11.603], [2.577, 2.38, 23.568], [7.867, 2.493, 17.974], [5.299, 2.384, 23.754], [5.188, 0.802, 20.17], [6.7, 4.014, 21.906], [1.154, 3.02, 13.039], [10.4, 7.811, 19.948], [7.52, 8.686, 14.798], [10.226, 5.21, 17.666], [9.723, 2.561, 15.323], [0.459, 6.538, 16.271], [6.5, 0.603, 21.846], [4.23, 5.416, 14.818], [5.102, 10.22, 18.447], [7.81, 5.771, 17.855], [2.776, 3.024, 15.369], [3.681, 2.654, 12.267], [3.177, 3.669, 17.786], [5.186, 8.071, 19.123], [4.017, 4.423, 21.631], [6.342, 5.986, 19.605], [6.876, 9.301, 16.526], [4.15, 6.889, 15.805], [1.642, 9.869, 19.528], [8.04, 5.505, 12.212], [6.489, 1.633, 16.841], [4.442, 9.353, 20.66], [8.625, 6.787, 16.25], [1.325, 3.167, 17.51], [0.381, 5.876, 20.261], [3.369, 7.93, 18.455], [0.973, 2.839, 15.144], [3.257, 0.596, 16.83], [6.199, 7.327, 14.71], [0.543, 5.106, 14.981], [7.441, 4.205, 16.818], [8.958, 0.56, 21.552]]}, "structure_after_r2SCAN": {"cell_angstrom": [10.5, 10.5, 31.0], "elements": "O O O O O O O O Si O Si O O O Si O Si O O Si O Si O O Si Si Si O O O Si O O O Si O Si O O O Si O O O O O O O O Si Si Si Si O Si O O O O Si O O Si O Si O Si O O O Si Si Hf O O Hf Hf O O O O Hf O O O O O Hf O Hf O O O O Hf O O Hf O Hf O Hf O O O O O O Hf O O O O Hf Hf Hf O Hf O O Hf O O O Hf O Hf O O O Hf Hf O O Hf O Hf O O O Hf O Hf O O U U O O U O O O U O O U U O O O U O O O O O O O O U O O O O O", "tags": "00101010110110110010100000011110010101010110100010100010111100111010101121212222121221211112112121121212221122221211212211212212212211211112121111111111111111111111111111111111", "positions_angstrom": [[5.346, 7.885, 5.744], [6.791, 5.822, 6.145], [8.246, 10.155, 10.563], [0.037, 2.566, 6.96], [7.479, 8.678, 12.615], [3.437, 4.273, 8.379], [6.475, 9.245, 19.544], [1.665, 0.792, 5.992], [4.293, 7.296, 11.577], [6.642, 1.872, 10.38], [1.586, 2.216, 6.754], [7.084, 4.916, 9.91], [1.611, 0.982, 11.457], [2.336, 8.826, 7.491], [7.386, 0.709, 9.745], [4.283, 2.351, 9.83], [7.77, 0.373, 6.593], [4.191, 5.452, 6.121], [5.905, 3.609, 11.902], [1.474, 7.513, 7.967], [5.112, 0.632, 11.817], [8.383, 5.905, 6.414], [7.542, 0.557, 8.189], [5.347, 9.317, 7.941], [9.937, 8.491, 6.204], [5.214, 8.133, 9.055], [2.143, 9.734, 6.13], [1.885, 3.324, 10.374], [4.654, 8.545, 12.526], [4.035, 7.996, 10.108], [1.579, 10.235, 12.468], [5.153, 6.782, 8.14], [8.458, 3.424, 8.28], [0.416, -0.025, 13.587], [2.932, 2.97, 9.194], [2.973, 10.287, 13.305], [5.375, 6.476, 6.543], [9.955, 8.144, 14.721], [8.534, 5.994, 8.04], [2.821, 6.701, 11.884], [9.028, 3.075, 6.782], [5.463, 10.306, 14.271], [9.675, 5.002, 10.231], [8.937, 9.77, 6.294], [0.519, 10.202, 16.171], [9.098, 7.178, 5.668], [3.725, 9.862, 5.688], [1.899, 6.135, 7.187], [1.35, 8.881, 11.63], [8.52, 4.809, 9.15], [7.746, 8.646, 11.032], [2.922, 4.879, 6.948], [5.168, 9.394, 6.312], [10.449, 7.977, 7.659], [10.209, 9.734, 14.862], [0.84, 8.941, 5.425], [8.827, 7.506, 10.699], [1.822, 7.529, 15.246], [0.26, 6.487, 11.977], [2.102, 2.523, 11.786], [6.382, 10.398, 5.879], [2.355, 1.893, 8.141], [1.46, 7.313, 11.219], [6.517, 8.394, 9.996], [5.05, 2.254, 11.298], [8.192, 1.866, 6.085], [4.553, 10.121, 12.937], [2.261, 3.598, 6.157], [1.468, 7.207, 9.581], [8.988, 4.465, 5.93], [9.304, 6.103, 11.39], [6.588, 4.998, 11.458], [3.425, 2.373, 24.933], [8.32, 7.21, 18.7], [2.136, 4.126, 25.303], [4.922, 0.241, 16.248], [0.76, 4.125, 23.833], [-0.362, 9.376, 23.536], [7.417, 5.869, 23.342], [7.412, 9.37, 23.342], [3.386, 0.926, 21.405], [3.422, 9.373, 24.934], [9.343, 1.908, 18.259], [4.891, 5.874, 23.535], [4.576, 7.624, 25.354], [8.049, 4.218, 18.934], [2.164, 9.374, 23.35], [2.508, 2.742, 21.141], [6.572, 1.921, 19.478], [-0.146, 3.897, 19.162], [1.12, 2.296, 19.674], [7.382, 7.622, 25.294], [1.023, 4.106, 21.724], [2.288, 5.575, 16.743], [0.759, 7.626, 23.835], [1.288, 7.782, 21.402], [2.131, 0.624, 25.304], [7.451, 9.284, 21.24], [9.338, 9.599, 19.248], [3.428, 5.873, 24.931], [5.405, 6.949, 17.258], [6.011, 4.125, 23.828], [3.765, 2.404, 19.386], [9.822, 7.626, 25.358], [4.578, 4.124, 25.355], [2.134, 7.626, 25.306], [0.447, 7.823, 17.624], [6.11, 7.609, 21.727], [8.67, 9.373, 24.926], [2.167, 5.877, 23.349], [-0.36, 2.376, 23.537], [4.886, 9.376, 23.538], [0.8, 0.519, 21.68], [8.672, 2.375, 24.926], [10.157, 0.902, 19.964], [2.116, 9.682, 17.316], [4.574, 0.625, 25.357], [7.528, 2.357, 21.258], [7.38, 0.626, 25.291], [9.82, 0.625, 25.355], [5.346, 5.703, 21.235], [9.008, 8.005, 21.257], [7.383, 4.127, 25.304], [3.736, 6.735, 20.487], [6.003, 0.626, 23.825], [7.414, 2.383, 23.342], [2.252, 9.669, 21.231], [-0.357, 5.877, 23.542], [9.825, 4.123, 25.357], [3.698, 8.948, 16.018], [0.757, 0.625, 23.833], [8.672, 5.873, 24.928], [4.621, 4.177, 17.599], [8.635, 10.236, 14.905], [6.006, 7.625, 23.825], [2.019, 4.582, 19.324], [2.025, 5.791, 21.095], [9.346, 2.857, 20.661], [5.471, 6.194, 11.592], [2.166, 2.372, 23.351], [7.499, 2.517, 17.787], [4.888, 2.376, 23.537], [4.857, 0.774, 19.974], [6.332, 3.992, 21.673], [1.068, 3.036, 12.916], [10.12, 7.864, 19.622], [7.324, 8.675, 14.784], [9.897, 5.234, 17.456], [9.583, 2.459, 15.097], [0.278, 6.473, 16.036], [6.139, 0.602, 21.658], [4.15, 5.575, 14.733], [4.425, 10.212, 18.216], [7.53, 5.785, 17.592], [2.58, 3.076, 15.223], [3.649, 2.599, 12.226], [2.935, 3.582, 17.648], [4.875, 8.049, 19.018], [3.642, 4.416, 21.462], [6.098, 6.076, 19.461], [6.54, 9.381, 16.446], [3.815, 6.975, 15.771], [1.425, 9.886, 19.283], [8.012, 5.491, 12.22], [6.113, 1.66, 16.702], [4.076, 9.283, 20.5], [8.226, 6.827, 16.025], [1.03, 3.202, 17.298], [0.077, 5.926, 19.991], [3.113, 7.822, 18.076], [0.824, 2.729, 14.949], [2.959, 0.871, 16.534], [5.904, 7.458, 14.644], [0.293, 4.983, 14.832], [7.252, 4.188, 16.536], [8.576, 0.518, 21.221]]}, "run_times": ["melt and quench of 2 cells with the learned potential PET-MAD, 64 runs (176 atoms): 2,322 to 5,152 s each on 4 vCPUs (AMD EPYC, Intel Xeon).", "r²SCAN relaxation, 127 runs (176 atoms): 468 to 9,899 s each on 16 vCPUs (AMD EPYC, Intel Xeon).", "HSE06 single point, 4 runs (176 atoms): 691 to 1,403 s each on 16 vCPUs (AMD EPYC, Intel Xeon)."]}